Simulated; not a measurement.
{"material": "Fm-3m CoSi₂(111) on Pmn2₁ TaIrTe₄(001)", "family": "joints between two conductors", "design": {"substrate": "TaIrTe4", "film": "CoSi2", "fit": 1}, "method": "One abrupt interface between two stoichiometric slabs in vacuum, at 0 K, with the film strained to the substrate. Indices are on the axes of each space group's standard setting. Each crystal was relaxed beforehand in r²SCAN+rVV10 in VASP. The learned potential PET-MAD ranked its faces and endings, and with D3 chose the arrangement, and but for magnetic metals and some other magnets set the film's thinning and inner displacements and each slab's far face, which DFT holds as they are. r²SCAN+rVV10 in our DFT code (PAW, 480 eV, dipole correction) relaxed up to 6 Å on each side of the interface, and the same atoms of each slab alone, for up to three pairs of endings. The values are those of the pair with the highest work of separation less the cost of its two cuts, which is the potential's less what the bare slabs gain in DFT.", "check_against_measurements": {"summary": "The works were compared with published values for 30 pairs. The 6 pairs of solid elements, whose values rest on estimated surface energies, were 0.27 J/m² off (root mean square), but the 24 of a metal on a carbide, nitride or boride, mostly measured as liquid drops and then raised by 28% (the median by which the solid metals' calculated surface energies exceed their liquids' measured surface tensions), were 1.3 J/m² too high on average, and their differences hardly beat predicting none (1.15 against 1.26 J/m²). The work functions of 41 faces, nearly all of elements, were 0.31 eV off, and 0.11 eV too low on average. Works between other compounds, and the distance, are unchecked. About a fifth of the library was added after this comparison: most of its magnets, ordered alloys and semimetals, every crystal of over 24 atoms, and those with Pr, Nd or a noble gas.", "properties": {"work of separation": {"bar": "missed, with an error in a change of 1.18 J/m², against a bar of 0.45 and 1.44 for predicting no change", "least_change_taken_as_resolved": "1.45 J/m²"}, "contact potential": {"bar": "missed, with an error in a change of 0.41 eV, against a bar of 0.30 and 0.82 for predicting no change", "least_change_taken_as_resolved": "0.45 eV"}}}, "warnings": ["Nothing tests how far the two crystals would react in time, or whether this interface could be grown. Other faces, endings or oxygen contents can give very different values."], "caution": "Some of these results are doubtful; see the notes after them.", "substrate": {"formula": "TaIrTe4", "space_group": "Pmn2_1", "lattice_lengths_A": [3.817, 12.539, 13.399], "face": "(001)", "cells_in_the_ending": 1, "outer_planes_before_relaxing": "Te₂, Te₂ at 0.6 Å, Ta₂Ir₂ at 2.0 Å", "on_the_relaxed_bare_face": "each element's outermost atom lies at a depth of 0.0 Å for Te, 1.9 Å for Ta and 1.9 Å for Ir", "bare_work_function_eV": 4.56}, "film": {"formula": "CoSi2", "space_group": "Fm-3m", "lattice_lengths_A": [5.308, 5.308, 5.308], "face": "(111)", "cells_in_the_ending": 1, "outer_planes_before_relaxing": "Si, Co at 0.8 Å, Si at 1.5 Å", "on_the_relaxed_bare_face": "each element's outermost atom lies at a depth of 0.0 Å for Si and 0.7 Å for Co", "note": "The lattice lengths are the unstrained crystal's, and the bare levels the strained film's.", "bare_work_function_eV": 5.24}, "fit": "4 cells of CoSi₂(111) on 1 of TaIrTe₄(001), with [10-1] along [100], in 47.9 Å² and 72 atoms; the film is strained by +1.7% and −3.6% in the plane and +1.1% along its normal", "values": {"work_of_separation_J_per_m2": 0.51, "shortest_distance_across_A": 2.75, "contact_potential_eV": 0.68}, "standard_errors": {}, "definitions": {"work_of_separation_J_per_m2": "The energy to part the interface into two relaxed slabs, with the film still strained.", "shortest_distance_across_A": "The shortest distance between an atom of the substrate and one of the film.", "contact_potential_eV": "The film's work function less the substrate's, on the bare faces that join."}, "search": ["the learned potential PET-MAD, with D3's dispersion, relaxed 32 placings, and has a work of separation of 0.61 J/m² for this one", "TaIrTe₄ ends, before relaxing and in one cell of its face, in Te₂, Te₂ at 0.6 Å, Ta₂Ir₂ at 2.0 Å", "CoSi₂ ends, before relaxing and in one cell of its face, in Si, Co at 0.8 Å, Si at 1.5 Å"], "other_endings": [], "bonding": "shortest distance across 2.75 Å (Si–Te, the film's atom first); contacts within 1.17 times their covalent radii and 0.7 Å of both atoms' shortest: Si–Te 4.2 per nm² at 2.75–2.78 Å", "structure": {"cell_A": [[3.817, 0.0, 0.0], [0.0, 12.539, 0.0], [0.0, 0.0, 38.4]], "symbols": "Te Te Te Te Ta Ir Ir Ta Te Te Te Te Te Te Te Te Ta Ir Ir Ta Te Te Te Te Si Co Si Si Co Si Si Co Si Si Co Si Si Co Si Si Co Si Si Co Si Si Co Si Si Co Si Si Co Si Si Co Si Si Co Si Si Co Si Si Co Si Si Co Si Si Co Si", "substrate_atoms": 24, "positions_from_the_learned_potential_A": [[1.91, 2.23, 7.34], [1.91, 8.67, 7.36], [0.0, 5.41, 7.8], [0.0, 11.71, 7.92], [0.0, 2.85, 9.22], [3.82, 9.34, 9.18], [1.91, 0.41, 9.32], [1.91, 6.89, 9.33], [1.91, 10.57, 10.55], [1.91, 4.33, 10.73], [0.0, 1.04, 11.15], [0.0, 7.54, 11.2], [0.0, 10.28, 13.98], [0.01, 3.78, 14.08], [1.91, 7.06, 14.47], [1.91, 0.78, 14.6], [1.91, 9.59, 15.86], [1.91, 3.14, 15.92], [0.0, 12.08, 15.99], [0.0, 5.63, 15.99], [0.0, 1.9, 17.28], [0.0, 8.16, 17.4], [1.91, 11.42, 17.76], [1.91, 5.01, 17.85], [1.92, 3.18, 31.06], [1.92, 1.07, 30.42], [0.01, 2.08, 29.61], [1.93, 1.08, 28.12], [0.02, 2.09, 27.32], [1.93, 3.09, 26.52], [0.01, 2.07, 25.03], [1.92, 3.07, 24.25], [1.92, 0.95, 23.44], [1.92, 3.06, 21.96], [1.92, 0.96, 21.17], [0.01, 1.98, 20.49], [0.01, 6.32, 31.06], [0.01, 4.2, 30.42], [1.92, 5.22, 29.61], [0.02, 4.21, 28.12], [1.92, 5.22, 27.32], [0.02, 6.23, 26.52], [1.92, 5.21, 25.02], [0.01, 6.22, 24.22], [0.01, 4.09, 23.46], [0.01, 6.23, 21.92], [0.01, 4.08, 21.21], [1.92, 5.09, 20.58], [1.92, 9.45, 31.06], [1.92, 7.34, 30.42], [0.01, 8.35, 29.61], [1.93, 7.34, 28.12], [0.02, 8.36, 27.32], [1.93, 9.36, 26.52], [0.02, 8.34, 25.03], [1.92, 9.34, 24.23], [1.92, 7.22, 23.42], [1.92, 9.33, 21.93], [1.92, 7.23, 21.13], [0.01, 8.25, 20.43], [0.01, 0.05, 31.06], [0.01, 10.47, 30.42], [1.92, 11.49, 29.61], [0.02, 10.48, 28.12], [1.92, 11.49, 27.32], [0.02, 12.49, 26.52], [1.92, 11.47, 25.02], [0.01, 12.48, 24.23], [0.02, 10.35, 23.43], [0.01, 12.48, 21.94], [0.01, 10.36, 21.16], [1.92, 11.38, 20.56]], "relaxed_positions_A": [[1.91, 2.23, 7.34], [1.91, 8.67, 7.36], [0.0, 5.41, 7.8], [0.0, 11.71, 7.92], [0.0, 2.85, 9.22], [3.82, 9.34, 9.18], [1.91, 0.41, 9.32], [1.91, 6.89, 9.33], [1.91, 10.57, 10.55], [1.91, 4.33, 10.73], [0.0, 1.04, 11.15], [0.0, 7.54, 11.2], [0.0, 10.21, 13.96], [0.0, 3.75, 14.05], [1.91, 7.0, 14.52], [1.91, 0.71, 14.58], [1.91, 9.56, 15.85], [1.91, 3.08, 15.84], [0.0, 12.0, 15.95], [0.0, 5.52, 16.02], [0.0, 1.84, 17.23], [0.0, 8.11, 17.41], [1.91, 11.37, 17.77], [1.91, 4.88, 17.87], [1.92, 3.19, 31.12], [1.92, 1.07, 30.48], [0.01, 2.09, 29.67], [1.92, 1.08, 28.18], [0.01, 2.09, 27.38], [1.92, 3.1, 26.58], [0.01, 2.08, 25.08], [1.92, 3.09, 24.31], [1.92, 0.96, 23.48], [1.92, 3.11, 22.02], [1.92, 1.01, 21.2], [0.01, 2.03, 20.48], [0.01, 6.33, 31.12], [0.01, 4.21, 30.48], [1.92, 5.23, 29.67], [0.01, 4.22, 28.18], [1.92, 5.23, 27.38], [0.01, 6.23, 26.58], [1.92, 5.24, 25.07], [0.01, 6.25, 24.27], [0.01, 4.1, 23.52], [0.01, 6.29, 21.96], [0.01, 4.13, 21.28], [1.92, 5.15, 20.61], [1.92, 9.46, 31.12], [1.92, 7.34, 30.48], [0.01, 8.36, 29.67], [1.92, 7.35, 28.18], [0.01, 8.36, 27.38], [1.92, 9.37, 26.58], [0.01, 8.37, 25.08], [1.92, 9.36, 24.28], [1.92, 7.24, 23.44], [1.92, 9.38, 21.97], [1.92, 7.29, 21.14], [0.01, 8.29, 20.35], [0.01, 0.06, 31.12], [0.01, 10.48, 30.48], [1.92, 11.49, 29.67], [0.01, 10.49, 28.18], [1.92, 11.5, 27.38], [0.01, 12.5, 26.58], [1.92, 11.49, 25.08], [0.01, 12.48, 24.28], [0.01, 10.36, 23.46], [0.01, 12.53, 21.97], [0.01, 10.39, 21.18], [1.92, 11.43, 20.55]], "largest_force_eV_per_A": 0.075}, "notes_on_the_results": {"warnings": ["TaIrTe₄ has few states at its Fermi level, which its faces, strain or doping can therefore move, and it's calculated without spin–orbit coupling."]}, "run_times": ["structure search with the learned potential PET-MAD and D3 (72 atoms): 187 s on 16 vCPUs (AMD EPYC).", "r²SCAN+rVV10 relaxation of a slab in our DFT code, 3 runs (24 to 72 atoms): 54 to 154 s each on 16 vCPUs (Intel Xeon).", "r²SCAN+rVV10 single point of a slab in our DFT code, 3 runs (24 to 72 atoms): 124 to 401 s each on 16 vCPUs (Intel Xeon)."]}